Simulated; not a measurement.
{"formula": "K2AmF7", "space_group": "C2/c", "property": "orbital make-up of the electronic states", "method": {"name": "r²SCAN, with Löwdin's projections of the states", "program": "our DFT code", "known_error": "In our tests on 61 crystals, our DFT code and VASP agreed within 0.05 eV on a centre and 1 point on a share nine times in ten, but another choice of orbitals often changes a share by 10 to 60% of itself, and typically moves a centre by 0.1 eV, or by 0.3 for an early metal's d and 0.7 for a metal's p."}, "notes": ["Our DFT code projects the states on free atoms' orbitals, made orthogonal by Löwdin's method, and our own script averages over energy, so counts and shares are approximate.", "A shell's centre is the mean energy of the middle 80% of its filled states, over all its element's atoms, and its marks are the means around their 10% and 90% points. Its count includes its share of the bonds, so a formally empty shell has one too.", "What a shell has below the lowest energy that is counted, as in the 2s bands of N, O and F, is left out, so its count can be short.", "Energies are from the valence-band top, and states are counted down to −12 eV, or −17 for K 3p. A shell may have gaps between its marks, so its centre is a mean and needn't be a level. Weight in a distant band can pull a mark far out, and the centre too.", "In reality the 5f states of Am are much changed by spin–orbit coupling and by correlation, which are left out, so their figures are only a rough guide.", "The shares of the highest filled and the lowest empty state are means over any states that are degenerate with them. Those within 0.3 eV can differ, since a flatter band nearby can outweigh that state.", "The rest of the states lies in shells that aren't named, such as most elements' outer s, or in no orbital, as between the atoms. Most metals' empty p shells aren't projected on, so their neighbours' counts and shares take in part of that weight.", "The d shell of Am is wide enough to take in part of the neighbours' states, so its weight in the filled states can be too high.", "The remaining notes are on the crystal's structure and ground state.", "Nearly all the compounds of Am from which the hull is built are copies of like elements' compounds, so a missing competing phase is likelier than usual.", "A partly filled 5f shell has several states in r²SCAN, and a calculation can end in one that is up to 0.1 eV per atom above the lowest, with another gap and another ranking of the magnetic orders. In our tests against measurement, r²SCAN bound trivalent americium too weakly, by about 0.8 eV for each Am atom, and tetravalent by 0.4. So it can make americium divalent where it really isn't.", "r²SCAN puts the filled 5f levels of americium too high and the empty ones too low, so the real gap may be much wider than r²SCAN's, as it was by 1.5 to 2 eV in our tests of three dioxides.", "r²SCAN can choose the wrong magnetic order, or give one to a crystal that really has none."], "caution": "The crystal's structure or ground state is in some doubt; see the notes after the results.", "values": {"filled_shells": {"K 3p": {"electrons_per_atom": 6.0, "centre_eV": -9.45, "lower_mark_eV": -9.5, "upper_mark_eV": -9.4}, "Am 6d": {"electrons_per_atom": 1.2, "centre_eV": -2.98, "lower_mark_eV": -3.5, "upper_mark_eV": -1.9}, "Am 5f": {"electrons_per_atom": 5.4, "centre_eV": -1.63, "lower_mark_eV": -3.0, "upper_mark_eV": -0.2}, "F 2p": {"electrons_per_atom": 5.5, "centre_eV": -1.66, "lower_mark_eV": -3.2, "upper_mark_eV": -0.5}}, "shares_within_0.3_eV_of_the_valence_band_top_percent": {"F 2p": 68, "Am 5f": 30, "the rest": 2}, "shares_within_0.3_eV_of_the_conduction_band_bottom_percent": {"Am 5f": 74, "F 2p": 23, "the rest": 2}, "shares_of_the_highest_filled_state_percent": {"F 2p": 57, "Am 5f": 41, "the rest": 2}, "shares_of_the_lowest_empty_state_percent": {"Am 5f": 76, "F 2p": 21, "the rest": 3}, "other_spins_edge_below_the_valence_band_top_eV": 0.24, "other_spins_edge_above_the_conduction_band_bottom_eV": 1.18, "top_and_bottom_have_opposite_spins": false}, "structure": {"cell": {"a": 13.586, "b": 6.683, "c": 8.01, "beta": 125.37}, "sites": [["K", "8f", 0.1746, 0.0143, 0.2415], ["Am", "4e", 0, 0.5301, 0.25], ["F", "4e", 0, 0.85, 0.25], ["F", "8f", 0.0795, 0.373, 0.072], ["F", "8f", 0.1074, 0.2721, 0.4264], ["F", "8f", 0.181, 0.392, 0.8683]], "relaxed_in": "r²SCAN", "starting_structure": "a guess, made by putting other elements into another crystal's structure, with its cell estimated from like compounds, by learned potentials and a fit to DFT's volumes"}, "ground_state": {"method": "r²SCAN", "program": "our DFT code", "energy_above_hull_meV_per_atom": 18, "magnetic_order": "ferromagnetic"}, "notes_on_the_results": {"notes": ["The highest energy at which K 3p holds most of the states is −9.33 eV, and the next band begins 5.75 eV above that.", "The remaining notes are on the crystal's structure and ground state.", "The ground state's moments on americium are the spins alone, without the orbital moments that spin–orbit coupling brings. The real moments on americium, and their order, may be quite different, or they may vanish."]}, "run_times": {"this_property": ["Our DFT code, r²SCAN single point with density of states (20 atoms, 5×5×5 k-mesh, 11×11×11 k-mesh for the density of states, spin-polarised): 80 s on 16 vCPUs (AMD EPYC)."]}}